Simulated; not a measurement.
{"formula": "Rh4Pt4Sn", "space_group": "I4/mmm", "property": "optical response and colour of a metal", "method": {"name": "r²SCAN", "program": "dft", "known_error": "In our tests on 21 metals, its reflectance near 633 nm missed the measured one by 4 percentage points in the median, but by 19 to 28 in copper, TiN and AuAl₂, and in an earlier test by 38 in VN."}, "notes": ["The spectrum is that of independent particles, without local fields or spin–orbit coupling. The free electrons' damping isn't calculated, but taken as 0.1 eV. The transitions between bands are smeared by 0.1 eV, and their lifetimes, which would smooth peaks and dips, are left out.", "A reflectance is a flat surface's at normal incidence, and the colour is that of its mirror reflection in daylight. They and ε are means over polarisations. The film is free-standing and has that mean ε, and the sunlight is AM1.5G. The sphere is far smaller than the wavelength, and a value for a range is a mean over photon energy.", "The lowest plasmon is taken as the first energy at which ε₁ rises through zero with an ε₂ under 2, or under 5 if that zero is sharp."], "structure": {"cell": {"a": 8.331, "c": 3.888}, "sites": [["Rh", "8h", 0.3342, 0.3342, 0], ["Pt", "8i", 0.3308, 0, 0], ["Sn", "2a", 0, 0, 0]], "relaxed_in": "r²SCAN", "starting_structure": "a calculated one from the Alexandria database"}, "values": {"unscreened_plasma_energy_of_free_electrons_eV": 5.6, "least_unscreened_plasma_energy_over_polarisations_eV": 5.48, "polarisation_of_plasmon_and_onset": "none, as they are those of the mean ε", "lowest_plasmon_eV": null, "interband_onset_eV": null, "reflectance_percent": {"450 nm": 65, "550 nm": 70, "633 nm": 71, "650 nm": 72}, "permittivity_at_633_nm": {"ε1": -16, "ε2": 25}, "interband_ε2": {"0.5 eV": 152, "0.75 eV": 82, "1 eV": 50, "1.25 eV": 35, "1.5 eV": 29, "2 eV": 24, "3 eV": 13, "5 eV": 5.7}, "plasmonic_quality_−ε1/ε2_at_633_nm": 0.65, "colour_CIELAB": {"L*": 87, "a*": -1, "b*": 3, "C*": 3}, "sunlight_absorbed_by_an_opaque_piece_percent": 25, "daylight_through_a_10_nm_film_percent": 17, "width_of_hyperbolic_range_eV": 0.0, "absorption_of_a_small_sphere_in_water_um2_per_um3": {"400 to 700 nm": 12, "700 to 1350 nm": 2.9}, "mean_interband_ε2_from_800_to_2500_nm": 61}, "ground_state": {"method": "r²SCAN", "program": "dft", "energy_above_hull_meV_per_atom": 38, "magnetic_order": "none"}, "notes_on_the_results": {"notes": ["The free electrons' plasma energy is 5.60 eV (5.5 across c and 5.8 along c). The mean ε₁ first rises through zero at 6.25 eV, but with an ε₂ of 4.1 that is too damped to count as a plasmon. With such a loss a zero counts only if its width is under a fifth of its energy, and this one's width is 2.54 eV. The mean ε has no plasmon up to 24 eV.", "The mean ε₂ of the transitions between bands is already over 1 at 0.3 eV, the lowest energy that is looked at, so no onset is given.", "At 633 nm, depending on the polarisation, it reflects 69% across c and 75% along c, a contrast of 6 points.", "The absorption of a small sphere of it in water has no strong, clear peak between 0.5 and 5 eV, but rises to 93 μm² per μm³ by 5 eV. The sphere's plasmon needs ε₁ near −3.5 and a small ε₂.", "From 7.06 eV to 7.44 eV, ε₁ is negative for one polarisation and positive for another, and that is the widest of several such stretches. But to count as hyperbolic it has to be larger in size than ε₂ in both, and no such range is 0.05 eV wide. Within that stretch it comes nearest at 7.20 eV, where ε is −0.09 + 5.0i across c and 0.18 + 4.7i along c."]}, "run_times": {"this_property": ["r²SCAN single point with independent-particle optics (9 atoms, 648 k-points, 164 bands, k·p interpolation between the k-points): 1.7 min on 4 vCPUs (AMD EPYC)."]}}